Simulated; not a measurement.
{"formula": "BaSrMnSe3", "space_group": "Cmcm", "property": "band gap", "method": {"name": "HSE06, without phonons or spin–orbit coupling", "program": "dft", "known_error": "In our tests on eight chalcogenides of divalent manganese, HSE06 missed the measured gap by 0.3 eV on average, and was about 1 eV too narrow in the one oxide."}, "notes": ["Whether the gap is direct is judged in the zone of the magnetic cell, which is twice as large as the crystal's primitive cell and folds its bands.", "Excitations within a partly filled d shell can absorb light far below this gap.", "The remaining notes are on the crystal's structure and ground state.", "r²SCAN+rVV10 can choose the wrong magnetic order, or give one to a crystal that really has none."], "structure": {"cell": {"a": 4.349, "b": 14.098, "c": 11.598}, "sites": [["Ba", "4c", 0, 0.2516, 0.25], ["Sr", "4a", 0, 0, 0], ["Mn", "4c", 0, 0.5329, 0.25], ["Se", "4c", 0, 0.931, 0.25], ["Se", "8f", 0, 0.3592, 0.5796]], "relaxed_in": "r²SCAN+rVV10", "starting_structure": "a calculated one from the Open Quantum Materials Database"}, "values": {"band_gap_eV": 2.66, "gap_type": "direct", "least_direct_gap_eV": 2.66}, "ground_state": {"method": "r²SCAN+rVV10", "program": "dft", "energy_above_hull_meV_per_atom": 41, "band_gap_eV": 1.92, "magnetic_order": "antiferromagnetic"}, "notes_on_the_results": {"notes": ["The remaining notes are on the crystal's structure and ground state.", "Another structure of this formula, one from OQMD in space group Pnma, lies 29 meV per atom below the crystal."]}, "run_times": {"this_property": ["HSE06 single point with band energies (24 atoms, 12 k-points, bands at 7 k-points, spin-polarised): 88 s on 32 vCPUs (Intel Xeon)."]}}